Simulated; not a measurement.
{"formula": "Gd2Ti2O7", "space_group": "Fd-3m", "property": "core-level shift in X-ray photoemission", "of": {"line": "Ti 2p", "reference": "titanium, in space group 194"}, "method": {"name": "r²SCAN without spin–orbit coupling, with a core electron taken out of one atom in a supercell of 88 atoms, and the valence electrons relaxed (ΔSCF). Our own script subtracts the reference crystal's result", "program": "VASP 6.6.1, with our DFT code and pydefect 0.10.1 for a charged supercell's images", "known_error": "Our only tests on magnets were ten lines of Fe, Co, Ni, NiO, Co₃Sn₂S₂, CuBi₂O₄ and VN (to which r²SCAN gives moments), of which divalent Cu's lay 1.5 eV below the measured one, and the others from 0.7 below to 0.4 above, while in ionic oxides without moments most lines were about 1 eV too high."}, "notes": ["Counted from the valence band's top, as the known error's measurements of such crystals are too, a shift tells as much of that top as of the atom's charge. Counted from the Fermi level, as most spectra are, the line would lie higher by up to that top's real distance from the conduction band. The top is r²SCAN's, whose error differs between kinds of state, so a small shift between two crystals with unlike tops may be the functional's.", "The f states of Gd are treated as ordinary bands, without spin–orbit coupling or a correction for their correlation. If they lie at the valence band's top, the energy, which is counted from there, is less sure than usual.", "A positive shift is a higher binding energy than the reference's. The initial-state part is from the level's depth in the ground state, and the screening part is positive where the hole is screened less well than in the reference. Satellites, vibrations and surfaces are left out.", "The level's depth is from the crystal's own cell, and the screening part from two runs of the supercell with the same settings, with the hole and without. There the hole's atom is a species of its own, and the others may have softer PAW files.", "The reference was calculated at its measured structure.", "The remaining notes are on the crystal's structure and ground state.", "In a wide-gap oxide of Ti, V, Nb, Ta, Mo or W, the gap in r²SCAN is typically 0 to 15% below the measured edge of absorption, by our tests.", "r²SCAN can choose the wrong magnetic order, or give one to a crystal that really has none."], "caution": "The crystal's structure or ground state is in some doubt; see the notes after the results.", "structure": {"origin_choice": 2, "cell": {"a": 10.178}, "sites": [["Gd", "16c", 0, 0, 0], ["Ti", "16d", 0.5, 0.5, 0.5], ["O", "8a", 0.125, 0.125, 0.125], ["O", "48f", 0.4225, 0.125, 0.125]], "relaxed_in": "r²SCAN", "starting_structure": "a calculated one from the Materials Project"}, "values": {"binding_energy_from_the_valence_band_top_eV": 455.37, "binding_energy_shift_eV": 1.57, "initial_state_part_eV": -0.14, "screening_part_eV": 1.71, "counted_from": "the valence band's top", "reference_counted_from": "the Fermi level"}, "ground_state": {"method": "r²SCAN", "program": "our DFT code", "energy_above_hull_meV_per_atom": 0, "magnetic_order": "antiferromagnetic"}, "notes_on_the_results": {"notes": ["The spins were started in the crystal's antiferromagnetic order. The reference, titanium, is calculated with no moments allowed, so any shift includes what the moments themselves do.", "The hole leaves the supercell charged. The screening part includes a correction of +0.32 eV for its periodic images, with the electrons' permittivity of 6.2 that our DFT code gives in PBEsol.", "The remaining notes are on the crystal's structure and ground state.", "Learned potentials relaxed some other structures of this formula and put them higher, and DFT didn't calculate them, so one may still be lower."]}, "run_times": {"this_property": ["Our DFT code, PBEsol DFPT permittivity and Born charges with their ground state (22 atoms, 4×4×4 k-mesh, 6×6×6 k-mesh for the field's response in a reduced basis, spin-polarised): 4.3 min on 16 vCPUs (AMD EPYC).", "pydefect, image-charge correction: 1 s on 4 vCPUs (Intel Xeon).", "Its runs, timed or not, include those on its reference."]}}